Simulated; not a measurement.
{"material": "amorphous B₀.₈Ti₀.₂O₁.₆ on GaN", "family": "amorphous insulators on GaN and silicon carbide", "design": {"channel": "GaN", "host": "B", "guest": "Ti", "share": 0.2, "nitrogen": 0}, "what": "one periodic stack of amorphous B₀.₈Ti₀.₂O₁.₆ and GaN(0001), with two interfaces", "formula": "Ga120Ti10B40H18N120O89", "method": "Quenched from the melt with the learned potential PET-MAD, and partly relaxed in r²SCAN with the channel's inner planes held. The barriers use this stack's line-up, HSE06 edges for the channel, and dielectric-dependent PBE0 edges for the vibrating glass. The channel is two mirrored halves, whose backs are capped with hydrogen and face each other across a gap.", "check_against_measurements": {"summary": "Barriers for holes were compared with 18 photoemission values from three groups, mostly of simple oxides on GaN. A change of insulator within one group's values was 0.63 eV off, against 1.03 eV for predicting no change, but among the metal oxides alone it was hardly better than predicting no change. Barriers for electrons failed the same check (1.6 eV off, no better than no change), and oxynitrides, the interface's own dipole and the other properties are unchecked.", "properties": {"barrier for holes": {"bar": "missed, with an error in a change of 0.63 eV, where 0.5 was allowed and predicting no change gives 1.03", "least_change_taken_as_resolved": "0.65 eV"}}, "failed": {"barrier for electrons": "an error in a change of 1.63 eV, against a bar of 0.50 and 1.60 for predicting no change"}}, "known_limit": "Against 12 measured cases on GaN and SiC, ten of this method's conduction edges were within about 0.8 eV, as often high as low. MgO's was about 3 eV too low, and that of an oxide of Al and Ti 1.5 eV too high. So a change in the barrier for electrons between insulators was no better than predicting none.", "caveats": ["By our own rule, a cell is partly crystallised if its cations' strongest Bragg peak is over half a perfect crystal's. Glassy ones have 0.15 to 0.4 of it, and some lie between.", "The hybrid's gaps of these glasses can miss those of real films by about 2 eV either way. Silica's is 9.9 eV against a measured 8.9 (Afanas'ev and Stesmans, 2000), and MgO's barriers on GaN are 2.3 eV for holes and 0.1 for electrons, against a measured 1.2 and 2.8 (Supardan and colleagues, 2019)."], "quench_ps": 13.8, "partly_crystallised": false, "strongest_bragg_peak_of_the_cations": 0.118, "barriers_ev": {"electrons": 2.573, "holes": 1.66}, "r2scan_gap_at_one_k_point_ev": 2.361, "largest_force_left_ev_angstrom": 0.55, "structure_from_learned_potential": {"lattice_angstrom": [[9.567, 5.524, 0.0], [-9.567, 5.524, 0.0], [0.0, 0.0, 48.561]], "sites_fractional": [["Ga", 0.9985, 0.4978, 0.5802], ["Ga", 0.1604, 0.829, 0.5789], ["Ga", 0.0024, 0.0019, 0.5763], ["Ga", 0.1645, 0.3252, 0.5774], ["Ga", 0.338, 0.6683, 0.5756], ["Ga", 0.3388, 0.1685, 0.5784], ["Ga", 0.5019, 0.4998, 0.5763], ["Ga", 0.6699, 0.832, 0.5755], ["Ga", 0.4995, 0.9921, 0.5804], ["Ga", 0.6685, 0.3354, 0.5786], ["Ga", 0.8357, 0.6699, 0.5738], ["Ga", 0.831, 0.1657, 0.5793], ["N", 0.1663, 0.6641, 0.5658], ["N", 0.3324, 0.9956, 0.567], ["N", 0.1719, 0.1662, 0.5641], ["N", 0.33, 0.4947, 0.5652], ["N", 0.5052, 0.8346, 0.563], ["N", 0.5029, 0.334, 0.5638], ["N", 0.6668, 0.6644, 0.5627], ["N", 0.8353, 0.0031, 0.5646], ["N", 0.6628, 0.1642, 0.5661], ["N", 0.8358, 0.5012, 0.5647], ["N", 0.0024, 0.837, 0.563], ["N", 0.0008, 0.3318, 0.5657], ["Ga", 0.1657, 0.666, 0.525], ["Ga", 0.3335, 0.9993, 0.5255], ["Ga", 0.168, 0.1669, 0.5241], ["Ga", 0.3326, 0.4988, 0.5243], ["Ga", 0.501, 0.8346, 0.5237], ["Ga", 0.5007, 0.3331, 0.5242], ["Ga", 0.6663, 0.6663, 0.5232], ["Ga", 0.8337, 0.0012, 0.5243], ["Ga", 0.6656, 0.1658, 0.5254], ["Ga", 0.8335, 0.4991, 0.5244], ["Ga", 0.0013, 0.8345, 0.5235], ["Ga", 0.9998, 0.3332, 0.525], ["N", 0.0, 0.5, 0.5111], ["N", 0.1667, 0.8333, 0.5111], ["N", 0.0, 0.0, 0.5111], ["N", 0.1667, 0.3333, 0.5111], ["N", 0.3333, 0.6667, 0.5111], ["N", 0.3333, 0.1667, 0.5111], ["N", 0.5, 0.5, 0.5111], ["N", 0.6667, 0.8333, 0.5111], ["N", 0.5, 0.0, 0.5111], ["N", 0.6667, 0.3333, 0.5111], ["N", 0.8333, 0.6667, 0.5111], ["N", 0.8333, 0.1667, 0.5111], ["Ga", 0.0, 0.5, 0.4708], ["Ga", 0.1667, 0.8333, 0.4708], ["Ga", 0.0, 0.0, 0.4708], ["Ga", 0.1667, 0.3333, 0.4708], ["Ga", 0.3333, 0.6667, 0.4708], ["Ga", 0.3333, 0.1667, 0.4708], ["Ga", 0.5, 0.5, 0.4708], ["Ga", 0.6667, 0.8333, 0.4708], ["Ga", 0.5, 0.0, 0.4708], ["Ga", 0.6667, 0.3333, 0.4708], ["Ga", 0.8333, 0.6667, 0.4708], ["Ga", 0.8333, 0.1667, 0.4708], ["N", 0.1667, 0.6667, 0.4576], ["N", 0.3333, 1.0, 0.4576], ["N", 0.1667, 0.1667, 0.4576], ["N", 0.3333, 0.5, 0.4576], ["N", 0.5, 0.8333, 0.4576], ["N", 0.5, 0.3333, 0.4576], ["N", 0.6667, 0.6667, 0.4576], ["N", 0.8333, 1.0, 0.4576], ["N", 0.6667, 0.1667, 0.4576], ["N", 0.8333, 0.5, 0.4576], ["N", 0.0, 0.8333, 0.4576], ["N", 1.0, 0.3333, 0.4576], ["Ga", 0.1667, 0.6667, 0.4173], ["Ga", 0.3333, 1.0, 0.4173], ["Ga", 0.1667, 0.1667, 0.4173], ["Ga", 0.3333, 0.5, 0.4173], ["Ga", 0.5, 0.8333, 0.4173], ["Ga", 0.5, 0.3333, 0.4173], ["Ga", 0.6667, 0.6667, 0.4173], ["Ga", 0.8333, 1.0, 0.4173], ["Ga", 0.6667, 0.1667, 0.4173], ["Ga", 0.8333, 0.5, 0.4173], ["Ga", 0.0, 0.8333, 0.4173], ["Ga", 1.0, 0.3333, 0.4173], ["N", 0.0, 0.5, 0.4042], ["N", 0.1667, 0.8333, 0.4042], ["N", 0.0, 0.0, 0.4042], ["N", 0.1667, 0.3333, 0.4042], ["N", 0.3333, 0.6667, 0.4042], ["N", 0.3333, 0.1667, 0.4042], ["N", 0.5, 0.5, 0.4042], ["N", 0.6667, 0.8333, 0.4042], ["N", 0.5, 0.0, 0.4042], ["N", 0.6667, 0.3333, 0.4042], ["N", 0.8333, 0.6667, 0.4042], ["N", 0.8333, 0.1667, 0.4042], ["Ga", 0.0, 0.5, 0.3639], ["Ga", 0.1667, 0.8333, 0.3639], ["Ga", 0.0, 0.0, 0.3639], ["Ga", 0.1667, 0.3333, 0.3639], ["Ga", 0.3333, 0.6667, 0.3639], ["Ga", 0.3333, 0.1667, 0.3639], ["Ga", 0.5, 0.5, 0.3639], ["Ga", 0.6667, 0.8333, 0.3639], ["Ga", 0.5, 0.0, 0.3639], ["Ga", 0.6667, 0.3333, 0.3639], ["Ga", 0.8333, 0.6667, 0.3639], ["Ga", 0.8333, 0.1667, 0.3639], ["N", 0.1667, 0.6667, 0.3507], ["N", 0.3333, 1.0, 0.3507], ["N", 0.1667, 0.1667, 0.3507], ["N", 0.3333, 0.5, 0.3507], ["N", 0.5, 0.8333, 0.3507], ["N", 0.5, 0.3333, 0.3507], ["N", 0.6667, 0.6667, 0.3507], ["N", 0.8333, 1.0, 0.3507], ["N", 0.6667, 0.1667, 0.3507], ["N", 0.8333, 0.5, 0.3507], ["N", 0.0, 0.8333, 0.3507], ["N", 1.0, 0.3333, 0.3507], ["H", 0.3333, 1.0, 0.3297], ["H", 0.1667, 0.1667, 0.3297], ["H", 0.3333, 0.5, 0.3297], ["H", 0.5, 0.8333, 0.3297], ["H", 0.6667, 0.6667, 0.3297], ["H", 0.6667, 0.1667, 0.3297], ["H", 0.8333, 0.5, 0.3297], ["H", 0.0, 0.8333, 0.3297], ["H", 1.0, 0.3333, 0.3297], ["Ga", 0.9969, 0.4937, 0.0026], ["Ga", 0.1632, 0.831, 0.0025], ["Ga", 0.9953, 0.9962, 0.9999], ["Ga", 0.1709, 0.3288, 0.0005], ["Ga", 0.3233, 0.6581, 0.9996], ["Ga", 0.3342, 0.1641, 0.9996], ["Ga", 0.4946, 0.4941, 0.9996], ["Ga", 0.6637, 0.8304, 0.0057], ["Ga", 0.496, 0.9941, 0.9973], ["Ga", 0.6634, 0.3308, 0.0009], ["Ga", 0.8311, 0.6608, 0.0002], ["Ga", 0.8363, 0.1632, 0.9983], ["N", 0.1615, 0.664, 0.0142], ["N", 0.333, 0.9962, 0.013], ["N", 0.1652, 0.1586, 0.0131], ["N", 0.333, 0.5, 0.014], ["N", 0.4935, 0.8267, 0.012], ["N", 0.4974, 0.3315, 0.014], ["N", 0.6632, 0.6623, 0.0126], ["N", 0.8289, 0.9959, 0.0146], ["N", 0.6655, 0.1617, 0.011], ["N", 0.8288, 0.4954, 0.0146], ["N", 0.9941, 0.8291, 0.0134], ["N", 0.0021, 0.3271, 0.0133], ["Ga", 0.1661, 0.6663, 0.0541], ["Ga", 0.334, 0.0004, 0.0532], ["Ga", 0.167, 0.1657, 0.0532], ["Ga", 0.3334, 0.5001, 0.0536], ["Ga", 0.4976, 0.8327, 0.0535], ["Ga", 0.4994, 0.3331, 0.0536], ["Ga", 0.6661, 0.6646, 0.0538], ["Ga", 0.8342, 0.001, 0.0543], ["Ga", 0.6668, 0.1657, 0.0524], ["Ga", 0.8324, 0.4993, 0.0541], ["Ga", 0.9988, 0.833, 0.0535], ["Ga", 0.0005, 0.3318, 0.0534], ["N", 0.0, 0.5, 0.0667], ["N", 0.1667, 0.8333, 0.0667], ["N", 0.0, 0.0, 0.0667], ["N", 0.1667, 0.3333, 0.0667], ["N", 0.3333, 0.6667, 0.0667], ["N", 0.3333, 0.1667, 0.0667], ["N", 0.5, 0.5, 0.0667], ["N", 0.6667, 0.8333, 0.0667], ["N", 0.5, 0.0, 0.0667], ["N", 0.6667, 0.3333, 0.0667], ["N", 0.8333, 0.6667, 0.0667], ["N", 0.8333, 0.1667, 0.0667], ["Ga", 0.0, 0.5, 0.107], ["Ga", 0.1667, 0.8333, 0.107], ["Ga", 0.0, 0.0, 0.107], ["Ga", 0.1667, 0.3333, 0.107], ["Ga", 0.3333, 0.6667, 0.107], ["Ga", 0.3333, 0.1667, 0.107], ["Ga", 0.5, 0.5, 0.107], ["Ga", 0.6667, 0.8333, 0.107], ["Ga", 0.5, 0.0, 0.107], ["Ga", 0.6667, 0.3333, 0.107], ["Ga", 0.8333, 0.6667, 0.107], ["Ga", 0.8333, 0.1667, 0.107], ["N", 0.1667, 0.6667, 0.1201], ["N", 0.3333, 1.0, 0.1201], ["N", 0.1667, 0.1667, 0.1201], ["N", 0.3333, 0.5, 0.1201], ["N", 0.5, 0.8333, 0.1201], ["N", 0.5, 0.3333, 0.1201], ["N", 0.6667, 0.6667, 0.1201], ["N", 0.8333, 1.0, 0.1201], ["N", 0.6667, 0.1667, 0.1201], ["N", 0.8333, 0.5, 0.1201], ["N", 0.0, 0.8333, 0.1201], ["N", 1.0, 0.3333, 0.1201], ["Ga", 0.1667, 0.6667, 0.1604], ["Ga", 0.3333, 1.0, 0.1604], ["Ga", 0.1667, 0.1667, 0.1604], ["Ga", 0.3333, 0.5, 0.1604], ["Ga", 0.5, 0.8333, 0.1604], ["Ga", 0.5, 0.3333, 0.1604], ["Ga", 0.6667, 0.6667, 0.1604], ["Ga", 0.8333, 1.0, 0.1604], ["Ga", 0.6667, 0.1667, 0.1604], ["Ga", 0.8333, 0.5, 0.1604], ["Ga", 0.0, 0.8333, 0.1604], ["Ga", 1.0, 0.3333, 0.1604], ["N", 0.0, 0.5, 0.1736], ["N", 0.1667, 0.8333, 0.1736], ["N", 0.0, 0.0, 0.1736], ["N", 0.1667, 0.3333, 0.1736], ["N", 0.3333, 0.6667, 0.1736], ["N", 0.3333, 0.1667, 0.1736], ["N", 0.5, 0.5, 0.1736], ["N", 0.6667, 0.8333, 0.1736], ["N", 0.5, 0.0, 0.1736], ["N", 0.6667, 0.3333, 0.1736], ["N", 0.8333, 0.6667, 0.1736], ["N", 0.8333, 0.1667, 0.1736], ["Ga", 0.0, 0.5, 0.2139], ["Ga", 0.1667, 0.8333, 0.2139], ["Ga", 0.0, 0.0, 0.2139], ["Ga", 0.1667, 0.3333, 0.2139], ["Ga", 0.3333, 0.6667, 0.2139], ["Ga", 0.3333, 0.1667, 0.2139], ["Ga", 0.5, 0.5, 0.2139], ["Ga", 0.6667, 0.8333, 0.2139], ["Ga", 0.5, 0.0, 0.2139], ["Ga", 0.6667, 0.3333, 0.2139], ["Ga", 0.8333, 0.6667, 0.2139], ["Ga", 0.8333, 0.1667, 0.2139], ["N", 0.1667, 0.6667, 0.2271], ["N", 0.3333, 1.0, 0.2271], ["N", 0.1667, 0.1667, 0.2271], ["N", 0.3333, 0.5, 0.2271], ["N", 0.5, 0.8333, 0.2271], ["N", 0.5, 0.3333, 0.2271], ["N", 0.6667, 0.6667, 0.2271], ["N", 0.8333, 1.0, 0.2271], ["N", 0.6667, 0.1667, 0.2271], ["N", 0.8333, 0.5, 0.2271], ["N", 0.0, 0.8333, 0.2271], ["N", 1.0, 0.3333, 0.2271], ["H", 0.3333, 1.0, 0.2481], ["H", 0.1667, 0.1667, 0.2481], ["H", 0.3333, 0.5, 0.2481], ["H", 0.5, 0.8333, 0.2481], ["H", 0.6667, 0.6667, 0.2481], ["H", 0.6667, 0.1667, 0.2481], ["H", 0.8333, 0.5, 0.2481], ["H", 0.0, 0.8333, 0.2481], ["H", 1.0, 0.3333, 0.2481], ["O", 0.8317, 0.9806, 0.9248], ["O", 0.3503, 0.0276, 0.6702], ["O", 0.2985, 0.1269, 0.7761], ["O", 0.4375, 0.4038, 0.7118], ["B", 0.346, 0.2654, 0.7758], ["O", 0.6645, 0.3547, 0.6165], ["B", 0.1519, 0.3729, 0.639], ["O", 0.9323, 0.4442, 0.9676], ["O", 0.3171, 0.5101, 0.9312], ["O", 0.4914, 0.4798, 0.6651], ["O", 0.0082, 0.3144, 0.8276], ["O", 0.7448, 0.0537, 0.816], ["B", 0.2308, 0.5938, 0.8644], ["B", 0.4701, 0.92, 0.7654], ["O", 0.8508, 0.7524, 0.8613], ["B", 0.7078, 0.1845, 0.6954], ["O", 0.7558, 0.1697, 0.721], ["B", 0.1781, 0.8099, 0.832], ["O", 0.8496, 0.1302, 0.9621], ["O", 0.1032, 0.7857, 0.6152], ["O", 0.7994, 0.6235, 0.963], ["O", 0.0933, 0.5006, 0.9292], ["O", 0.1326, 0.8294, 0.9647], ["O", 0.7965, 0.6469, 0.7409], ["B", 0.4217, 0.2138, 0.899], ["O", 0.8354, 0.9035, 0.8116], ["O", 0.2682, 0.8689, 0.8539], ["B", 0.1157, 0.4462, 0.8242], ["O", 0.114, 0.5514, 0.6877], ["O", 0.2135, 0.7932, 0.6827], ["B", 0.115, 0.9066, 0.7284], ["B", 0.2657, 0.386, 0.8023], ["O", 0.6004, 0.873, 0.9407], ["O", 0.0712, 0.0008, 0.7965], ["Ti", 0.8723, 0.3185, 0.6398], ["B", 0.2262, 0.5483, 0.9416], ["O", 0.3331, 0.822, 0.7633], ["O", 0.0656, 0.1122, 0.6582], ["O", 0.3338, 0.5663, 0.8655], ["O", 0.9595, 0.9868, 0.9634], ["O", 0.6607, 0.589, 0.7806], ["O", 0.3623, 0.0718, 0.8959], ["O", 0.986, 0.8409, 0.7159], ["O", 0.4741, 0.5463, 0.7506], ["O", 0.1296, 0.547, 0.8435], ["B", 0.7656, 0.761, 0.6253], ["B", 0.2638, 0.9309, 0.6886], ["O", 0.2303, 0.9764, 0.7121], ["O", 0.8869, 0.0474, 0.8516], ["B", 0.836, 0.7051, 0.6677], ["O", 0.1263, 0.9197, 0.7561], ["O", 0.511, 0.276, 0.9221], ["O", 0.3683, 0.2093, 0.6154], ["O", 0.9149, 0.5823, 0.8679], ["B", 0.1333, 0.8354, 0.9391], ["Ti", 0.9982, 0.5134, 0.8888], ["B", 0.1642, 0.0162, 0.7762], ["O", 0.0191, 0.017, 0.6139], ["O", 0.7445, 0.7307, 0.6528], ["O", 0.254, 0.6286, 0.9643], ["O", 0.333, 0.3664, 0.8241], ["B", 0.9841, 0.748, 0.6279], ["B", 0.8824, 0.0366, 0.9509], ["O", 0.5167, 0.5117, 0.6144], ["O", 0.129, 0.8288, 0.9132], ["Ti", 0.7193, 0.4964, 0.9375], ["B", 0.4833, 0.132, 0.6751], ["B", 0.8644, 0.7171, 0.7177], ["B", 0.1435, 0.2044, 0.679], ["B", 0.5406, 0.4968, 0.7672], ["O", 0.2332, 0.8115, 0.8069], ["O", 0.2271, 0.337, 0.965], ["O", 0.4777, 0.4863, 0.9615], ["B", 0.7849, 0.6747, 0.768], ["O", 0.54, 0.9421, 0.79], ["O", 0.4852, 0.3572, 0.7726], ["O", 0.6927, 0.5811, 0.91], ["O", 0.8237, 0.1767, 0.617], ["O", 0.6938, 0.8097, 0.6124], ["B", 0.6825, 0.0906, 0.7433], ["O", 0.8811, 0.4863, 0.9229], ["O", 0.2546, 0.3172, 0.7784], ["O", 0.5415, 0.9941, 0.7425], ["O", 0.553, 0.5524, 0.86], ["O", 0.3981, 0.6951, 0.6114], ["O", 0.3723, 0.1639, 0.9627], ["B", 0.6809, 0.0334, 0.7911], ["B", 0.4004, 0.4841, 0.7273], ["B", 0.0733, 0.1277, 0.6303], ["O", 0.1934, 0.6531, 0.8857], ["O", 0.4186, 0.874, 0.9145], ["O", 0.5292, 0.2634, 0.6654], ["B", 0.4653, 0.8196, 0.6272], ["O", 0.1144, 0.6871, 0.7257], ["O", 0.7981, 0.6567, 0.6935], ["B", 0.6944, 0.8887, 0.9197], ["O", 0.4931, 0.9447, 0.6173], ["O", 0.6244, 0.3271, 0.9628], ["O", 0.795, 0.273, 0.6758], ["O", 0.0382, 0.7646, 0.8352], ["B", 0.0878, 0.5883, 0.746], ["O", 0.8947, 0.7759, 0.7818], ["O", 0.4979, 0.7812, 0.6521], ["O", 0.9573, 0.7257, 0.6555], ["O", 0.0434, 0.452, 0.7393], ["O", 0.1656, 0.2898, 0.8708], ["O", 0.9353, 0.3355, 0.8824], ["O", 0.4591, 0.9559, 0.9607], ["Ti", 0.9938, 0.232, 0.8609], ["Ti", 0.2979, 0.8881, 0.8911], ["B", 0.1459, 0.6771, 0.6984], ["O", 0.8597, 0.7248, 0.6124], ["B", 0.4924, 0.9012, 0.939], ["O", 0.5671, 0.1038, 0.691], ["B", 0.9702, 0.4744, 0.9419], ["O", 0.6522, 0.8117, 0.8963], ["O", 0.7527, 0.1059, 0.7679], ["O", 0.0402, 0.3406, 0.6545], ["B", 0.4924, 0.2447, 0.9499], ["Ti", 0.3622, 0.412, 0.8605], ["O", 0.2754, 0.4869, 0.6431], ["O", 0.2946, 0.5036, 0.7182], ["Ti", 0.6854, 0.6808, 0.8802], ["O", 0.9599, 0.469, 0.617], ["B", 0.4048, 0.3834, 0.6844], ["B", 0.3431, 0.4412, 0.9524], ["Ti", 0.5123, 0.3426, 0.6337], ["B", 0.8255, 0.0034, 0.8266], ["Ti", 0.4618, 0.6042, 0.6413], ["B", 0.9356, 0.7022, 0.8546], ["O", 0.0871, 0.2338, 0.701], ["O", 0.2146, 0.4765, 0.8047], ["O", 0.1085, 0.6335, 0.7729], ["O", 0.1374, 0.2708, 0.6185], ["B", 0.9339, 0.8922, 0.7972], ["O", 0.4057, 0.2952, 0.8811], ["B", 0.2233, 0.7561, 0.7813], ["Ti", 0.1103, 0.4117, 0.7083], ["O", 0.2852, 0.2727, 0.6743]]}, "structure_after_r2scan": {"lattice_angstrom": [[9.567, 5.524, 0.0], [-9.567, 5.524, 0.0], [0.0, 0.0, 48.561]], "sites_fractional": [["Ga", 0.9963, 0.5018, 0.5786], ["Ga", 0.1592, 0.8313, 0.5795], ["Ga", 0.001, 0.0045, 0.5777], ["Ga", 0.1618, 0.3278, 0.5774], ["Ga", 0.3367, 0.6694, 0.5758], ["Ga", 0.3363, 0.1704, 0.5783], ["Ga", 0.5002, 0.5026, 0.5757], ["Ga", 0.6695, 0.834, 0.5758], ["Ga", 0.4977, 0.9923, 0.5806], ["Ga", 0.6663, 0.3362, 0.5783], ["Ga", 0.8346, 0.6711, 0.5743], ["Ga", 0.8287, 0.1689, 0.5791], ["N", 0.1664, 0.6679, 0.5656], ["N", 0.3312, 0.9978, 0.5672], ["N", 0.1693, 0.168, 0.5643], ["N", 0.3282, 0.4962, 0.5649], ["N", 0.5042, 0.835, 0.5631], ["N", 0.5011, 0.3357, 0.5638], ["N", 0.6665, 0.6666, 0.5627], ["N", 0.8348, 0.0058, 0.5648], ["N", 0.6594, 0.1647, 0.5657], ["N", 0.8314, 0.5023, 0.5638], ["N", 0.0009, 0.8394, 0.5635], ["N", 0.9989, 0.3349, 0.5653], ["Ga", 0.166, 0.6669, 0.5249], ["Ga", 0.3334, 0.9995, 0.5257], ["Ga", 0.1674, 0.1669, 0.5243], ["Ga", 0.3321, 0.499, 0.5243], ["Ga", 0.5011, 0.8347, 0.5238], ["Ga", 0.5006, 0.3333, 0.5242], ["Ga", 0.6666, 0.6666, 0.5233], ["Ga", 0.834, 0.0016, 0.5246], ["Ga", 0.665, 0.1658, 0.5253], ["Ga", 0.8326, 0.4995, 0.524], ["Ga", 0.0011, 0.8351, 0.5239], ["Ga", 0.9996, 0.3335, 0.5248], ["N", 0.0, 0.5, 0.5111], ["N", 0.1667, 0.8333, 0.5111], ["N", 0.0, 0.0, 0.5111], ["N", 0.1667, 0.3333, 0.5111], ["N", 0.3333, 0.6667, 0.5111], ["N", 0.3333, 0.1667, 0.5111], ["N", 0.5, 0.5, 0.5111], ["N", 0.6667, 0.8333, 0.5111], ["N", 0.5, 0.0, 0.5111], ["N", 0.6667, 0.3333, 0.5111], ["N", 0.8333, 0.6667, 0.5111], ["N", 0.8333, 0.1667, 0.5111], ["Ga", 0.0, 0.5, 0.4708], ["Ga", 0.1667, 0.8333, 0.4708], ["Ga", 0.0, 0.0, 0.4708], ["Ga", 0.1667, 0.3333, 0.4708], ["Ga", 0.3333, 0.6667, 0.4708], ["Ga", 0.3333, 0.1667, 0.4708], ["Ga", 0.5, 0.5, 0.4708], ["Ga", 0.6667, 0.8333, 0.4708], ["Ga", 0.5, 0.0, 0.4708], ["Ga", 0.6667, 0.3333, 0.4708], ["Ga", 0.8333, 0.6667, 0.4708], ["Ga", 0.8333, 0.1667, 0.4708], ["N", 0.1667, 0.6667, 0.4576], ["N", 0.3333, 1.0, 0.4576], ["N", 0.1667, 0.1667, 0.4576], ["N", 0.3333, 0.5, 0.4576], ["N", 0.5, 0.8333, 0.4576], ["N", 0.5, 0.3333, 0.4576], ["N", 0.6667, 0.6667, 0.4576], ["N", 0.8333, 1.0, 0.4576], ["N", 0.6667, 0.1667, 0.4576], ["N", 0.8333, 0.5, 0.4576], ["N", 0.0, 0.8333, 0.4576], ["N", 1.0, 0.3333, 0.4576], ["Ga", 0.1667, 0.6667, 0.4173], ["Ga", 0.3333, 1.0, 0.4173], ["Ga", 0.1667, 0.1667, 0.4173], ["Ga", 0.3333, 0.5, 0.4173], ["Ga", 0.5, 0.8333, 0.4173], ["Ga", 0.5, 0.3333, 0.4173], ["Ga", 0.6667, 0.6667, 0.4173], ["Ga", 0.8333, 1.0, 0.4173], ["Ga", 0.6667, 0.1667, 0.4173], ["Ga", 0.8333, 0.5, 0.4173], ["Ga", 0.0, 0.8333, 0.4173], ["Ga", 1.0, 0.3333, 0.4173], ["N", 0.0, 0.5, 0.4042], ["N", 0.1667, 0.8333, 0.4042], ["N", 0.0, 0.0, 0.4042], ["N", 0.1667, 0.3333, 0.4042], ["N", 0.3333, 0.6667, 0.4042], ["N", 0.3333, 0.1667, 0.4042], ["N", 0.5, 0.5, 0.4042], ["N", 0.6667, 0.8333, 0.4042], ["N", 0.5, 0.0, 0.4042], ["N", 0.6667, 0.3333, 0.4042], ["N", 0.8333, 0.6667, 0.4042], ["N", 0.8333, 0.1667, 0.4042], ["Ga", 0.0, 0.5, 0.3639], ["Ga", 0.1667, 0.8333, 0.3639], ["Ga", 0.0, 0.0, 0.3639], ["Ga", 0.1667, 0.3333, 0.3639], ["Ga", 0.3333, 0.6667, 0.3639], ["Ga", 0.3333, 0.1667, 0.3639], ["Ga", 0.5, 0.5, 0.3639], ["Ga", 0.6667, 0.8333, 0.3639], ["Ga", 0.5, 0.0, 0.3639], ["Ga", 0.6667, 0.3333, 0.3639], ["Ga", 0.8333, 0.6667, 0.3639], ["Ga", 0.8333, 0.1667, 0.3639], ["N", 0.1667, 0.6667, 0.3507], ["N", 0.3333, 1.0, 0.3507], ["N", 0.1667, 0.1667, 0.3507], ["N", 0.3333, 0.5, 0.3507], ["N", 0.5, 0.8333, 0.3507], ["N", 0.5, 0.3333, 0.3507], ["N", 0.6667, 0.6667, 0.3507], ["N", 0.8333, 1.0, 0.3507], ["N", 0.6667, 0.1667, 0.3507], ["N", 0.8333, 0.5, 0.3507], ["N", 0.0, 0.8333, 0.3507], ["N", 1.0, 0.3333, 0.3507], ["H", 0.3333, 1.0, 0.3297], ["H", 0.1667, 0.1667, 0.3297], ["H", 0.3333, 0.5, 0.3297], ["H", 0.5, 0.8333, 0.3297], ["H", 0.6667, 0.6667, 0.3297], ["H", 0.6667, 0.1667, 0.3297], ["H", 0.8333, 0.5, 0.3297], ["H", 0.0, 0.8333, 0.3297], ["H", 1.0, 0.3333, 0.3297], ["Ga", 0.9999, 0.4964, 0.0021], ["Ga", 0.166, 0.8335, 0.0017], ["Ga", 0.9994, 0.9996, 0.9999], ["Ga", 0.1724, 0.3319, 0.0001], ["Ga", 0.3287, 0.6632, 1.0], ["Ga", 0.3387, 0.1682, 0.9989], ["Ga", 0.4962, 0.4968, 0.9996], ["Ga", 0.6666, 0.833, 0.0053], ["Ga", 0.4998, 0.9983, 0.9971], ["Ga", 0.6665, 0.334, 0.0009], ["Ga", 0.8333, 0.663, 0.9997], ["Ga", 0.8392, 0.1658, 0.9984], ["N", 0.1647, 0.6668, 0.0138], ["N", 0.3355, 0.9993, 0.0126], ["N", 0.1697, 0.163, 0.0128], ["N", 0.3348, 0.5027, 0.0141], ["N", 0.4979, 0.8316, 0.0123], ["N", 0.5005, 0.3346, 0.0141], ["N", 0.6656, 0.6645, 0.0125], ["N", 0.8321, 0.9981, 0.0144], ["N", 0.6687, 0.1649, 0.0112], ["N", 0.8326, 0.4981, 0.0141], ["N", 0.9971, 0.8313, 0.0131], ["N", 0.0041, 0.3303, 0.0133], ["Ga", 0.1663, 0.6666, 0.0538], ["Ga", 0.3342, 0.0008, 0.0529], ["Ga", 0.1678, 0.1664, 0.053], ["Ga", 0.3334, 0.5003, 0.0536], ["Ga", 0.4983, 0.8334, 0.0534], ["Ga", 0.4996, 0.3333, 0.0535], ["Ga", 0.6663, 0.6648, 0.0536], ["Ga", 0.8345, 0.0012, 0.0541], ["Ga", 0.6671, 0.1661, 0.0523], ["Ga", 0.8329, 0.4996, 0.0538], ["Ga", 0.9992, 0.8332, 0.0533], ["Ga", 0.0008, 0.3324, 0.0533], ["N", 0.0, 0.5, 0.0667], ["N", 0.1667, 0.8333, 0.0667], ["N", 0.0, 0.0, 0.0667], ["N", 0.1667, 0.3333, 0.0667], ["N", 0.3333, 0.6667, 0.0667], ["N", 0.3333, 0.1667, 0.0667], ["N", 0.5, 0.5, 0.0667], ["N", 0.6667, 0.8333, 0.0667], ["N", 0.5, 0.0, 0.0667], ["N", 0.6667, 0.3333, 0.0667], ["N", 0.8333, 0.6667, 0.0667], ["N", 0.8333, 0.1667, 0.0667], ["Ga", 0.0, 0.5, 0.107], ["Ga", 0.1667, 0.8333, 0.107], ["Ga", 0.0, 0.0, 0.107], ["Ga", 0.1667, 0.3333, 0.107], ["Ga", 0.3333, 0.6667, 0.107], ["Ga", 0.3333, 0.1667, 0.107], ["Ga", 0.5, 0.5, 0.107], ["Ga", 0.6667, 0.8333, 0.107], ["Ga", 0.5, 0.0, 0.107], ["Ga", 0.6667, 0.3333, 0.107], ["Ga", 0.8333, 0.6667, 0.107], ["Ga", 0.8333, 0.1667, 0.107], ["N", 0.1667, 0.6667, 0.1201], ["N", 0.3333, 1.0, 0.1201], ["N", 0.1667, 0.1667, 0.1201], ["N", 0.3333, 0.5, 0.1201], ["N", 0.5, 0.8333, 0.1201], ["N", 0.5, 0.3333, 0.1201], ["N", 0.6667, 0.6667, 0.1201], ["N", 0.8333, 1.0, 0.1201], ["N", 0.6667, 0.1667, 0.1201], ["N", 0.8333, 0.5, 0.1201], ["N", 0.0, 0.8333, 0.1201], ["N", 1.0, 0.3333, 0.1201], ["Ga", 0.1667, 0.6667, 0.1604], ["Ga", 0.3333, 1.0, 0.1604], ["Ga", 0.1667, 0.1667, 0.1604], ["Ga", 0.3333, 0.5, 0.1604], ["Ga", 0.5, 0.8333, 0.1604], ["Ga", 0.5, 0.3333, 0.1604], ["Ga", 0.6667, 0.6667, 0.1604], ["Ga", 0.8333, 1.0, 0.1604], ["Ga", 0.6667, 0.1667, 0.1604], ["Ga", 0.8333, 0.5, 0.1604], ["Ga", 0.0, 0.8333, 0.1604], ["Ga", 1.0, 0.3333, 0.1604], ["N", 0.0, 0.5, 0.1736], ["N", 0.1667, 0.8333, 0.1736], ["N", 0.0, 0.0, 0.1736], ["N", 0.1667, 0.3333, 0.1736], ["N", 0.3333, 0.6667, 0.1736], ["N", 0.3333, 0.1667, 0.1736], ["N", 0.5, 0.5, 0.1736], ["N", 0.6667, 0.8333, 0.1736], ["N", 0.5, 0.0, 0.1736], ["N", 0.6667, 0.3333, 0.1736], ["N", 0.8333, 0.6667, 0.1736], ["N", 0.8333, 0.1667, 0.1736], ["Ga", 0.0, 0.5, 0.2139], ["Ga", 0.1667, 0.8333, 0.2139], ["Ga", 0.0, 0.0, 0.2139], ["Ga", 0.1667, 0.3333, 0.2139], ["Ga", 0.3333, 0.6667, 0.2139], ["Ga", 0.3333, 0.1667, 0.2139], ["Ga", 0.5, 0.5, 0.2139], ["Ga", 0.6667, 0.8333, 0.2139], ["Ga", 0.5, 0.0, 0.2139], ["Ga", 0.6667, 0.3333, 0.2139], ["Ga", 0.8333, 0.6667, 0.2139], ["Ga", 0.8333, 0.1667, 0.2139], ["N", 0.1667, 0.6667, 0.2271], ["N", 0.3333, 1.0, 0.2271], ["N", 0.1667, 0.1667, 0.2271], ["N", 0.3333, 0.5, 0.2271], ["N", 0.5, 0.8333, 0.2271], ["N", 0.5, 0.3333, 0.2271], ["N", 0.6667, 0.6667, 0.2271], ["N", 0.8333, 1.0, 0.2271], ["N", 0.6667, 0.1667, 0.2271], ["N", 0.8333, 0.5, 0.2271], ["N", 0.0, 0.8333, 0.2271], ["N", 1.0, 0.3333, 0.2271], ["H", 0.3333, 1.0, 0.2481], ["H", 0.1667, 0.1667, 0.2481], ["H", 0.3333, 0.5, 0.2481], ["H", 0.5, 0.8333, 0.2481], ["H", 0.6667, 0.6667, 0.2481], ["H", 0.6667, 0.1667, 0.2481], ["H", 0.8333, 0.5, 0.2481], ["H", 0.0, 0.8333, 0.2481], ["H", 1.0, 0.3333, 0.2481], ["O", 0.8462, 0.9942, 0.9248], ["O", 0.3497, 0.0248, 0.6699], ["O", 0.3166, 0.1347, 0.7767], ["O", 0.4883, 0.3843, 0.7101], ["B", 0.3903, 0.2754, 0.7766], ["O", 0.6582, 0.3541, 0.6164], ["B", 0.1408, 0.3823, 0.6386], ["O", 0.961, 0.4631, 0.9658], ["O", 0.3236, 0.5198, 0.9303], ["O", 0.4914, 0.4739, 0.6639], ["O", 0.0944, 0.399, 0.822], ["O", 0.7904, 0.1393, 0.811], ["B", 0.2806, 0.6461, 0.8595], ["B", 0.4942, 0.9952, 0.7652], ["O", 0.8928, 0.8067, 0.8629], ["B", 0.7109, 0.2348, 0.6916], ["O", 0.7609, 0.2462, 0.718], ["B", 0.2409, 0.8846, 0.8348], ["O", 0.8612, 0.1405, 0.9623], ["O", 0.1042, 0.7975, 0.6158], ["O", 0.8064, 0.6304, 0.9625], ["O", 0.1259, 0.5562, 0.9278], ["O", 0.1388, 0.8339, 0.9637], ["O", 0.855, 0.7101, 0.7432], ["B", 0.4443, 0.2461, 0.8987], ["O", 0.8507, 0.9637, 0.8057], ["O", 0.3556, 0.9328, 0.852], ["B", 0.207, 0.5279, 0.8167], ["O", 0.1778, 0.5657, 0.6953], ["O", 0.2279, 0.7933, 0.6854], ["B", 0.1391, 0.9362, 0.7273], ["B", 0.3378, 0.4339, 0.799], ["O", 0.6145, 0.894, 0.9406], ["O", 0.0875, 0.0318, 0.7968], ["Ti", 0.8614, 0.3435, 0.6367], ["B", 0.2525, 0.5805, 0.9407], ["O", 0.3611, 0.8858, 0.7644], ["O", 0.0698, 0.1425, 0.6586], ["O", 0.3608, 0.592, 0.8656], ["O", 0.9723, 0.9977, 0.9633], ["O", 0.7357, 0.5629, 0.7801], ["O", 0.3709, 0.1037, 0.8963], ["O", 0.0235, 0.8667, 0.7106], ["O", 0.5624, 0.5367, 0.7483], ["O", 0.2265, 0.6385, 0.8335], ["B", 0.7638, 0.7638, 0.6259], ["B", 0.2782, 0.9317, 0.6904], ["O", 0.2652, 0.9852, 0.7151], ["O", 0.9291, 0.1157, 0.8447], ["B", 0.8395, 0.7187, 0.669], ["O", 0.1176, 0.9585, 0.7538], ["O", 0.5307, 0.3036, 0.9226], ["O", 0.3625, 0.2178, 0.6151], ["O", 0.9626, 0.6381, 0.866], ["B", 0.1497, 0.8472, 0.9382], ["Ti", 0.04, 0.5681, 0.8885], ["B", 0.1758, 0.0426, 0.7761], ["O", 0.0162, 0.0269, 0.6153], ["O", 0.7445, 0.7369, 0.6534], ["O", 0.2908, 0.6605, 0.9634], ["O", 0.3904, 0.4101, 0.8225], ["B", 0.9835, 0.7528, 0.6286], ["B", 0.8955, 0.0484, 0.9509], ["O", 0.5132, 0.5148, 0.6139], ["O", 0.1519, 0.8442, 0.9122], ["Ti", 0.7347, 0.5092, 0.9356], ["B", 0.4771, 0.1369, 0.6746], ["B", 0.8972, 0.7557, 0.7176], ["B", 0.1545, 0.2244, 0.6804], ["B", 0.6117, 0.4806, 0.7673], ["O", 0.2534, 0.8782, 0.8071], ["O", 0.2238, 0.3485, 0.9643], ["O", 0.4765, 0.4917, 0.9618], ["B", 0.8327, 0.6937, 0.7709], ["O", 0.5722, 0.0234, 0.7888], ["O", 0.5326, 0.3426, 0.775], ["O", 0.718, 0.6045, 0.909], ["O", 0.8148, 0.1937, 0.6158], ["O", 0.6934, 0.813, 0.6126], ["B", 0.6944, 0.1691, 0.7409], ["O", 0.9034, 0.512, 0.9217], ["O", 0.3211, 0.3518, 0.7766], ["O", 0.5545, 0.0698, 0.7415], ["O", 0.5942, 0.596, 0.8581], ["O", 0.3889, 0.6883, 0.612], ["O", 0.3839, 0.1813, 0.962], ["B", 0.7125, 0.1185, 0.7879], ["B", 0.4738, 0.476, 0.7265], ["B", 0.0702, 0.1421, 0.6308], ["O", 0.2309, 0.6999, 0.8804], ["O", 0.4495, 0.9158, 0.9126], ["O", 0.5062, 0.2728, 0.6678], ["B", 0.4578, 0.8138, 0.6274], ["O", 0.1416, 0.6977, 0.7299], ["O", 0.8091, 0.6876, 0.6958], ["B", 0.7081, 0.9066, 0.9196], ["O", 0.4868, 0.9389, 0.6171], ["O", 0.6383, 0.3397, 0.963], ["O", 0.7846, 0.3275, 0.6715], ["O", 0.1169, 0.8609, 0.8465], ["B", 0.141, 0.6185, 0.7522], ["O", 0.903, 0.796, 0.7896], ["O", 0.4918, 0.7767, 0.6523], ["O", 0.9577, 0.733, 0.6563], ["O", 0.1228, 0.4882, 0.7484], ["O", 0.2063, 0.3182, 0.8664], ["O", 0.0008, 0.4057, 0.8763], ["O", 0.4728, 0.9773, 0.9602], ["Ti", 0.051, 0.2977, 0.8534], ["Ti", 0.3271, 0.925, 0.8893], ["B", 0.1807, 0.6853, 0.7035], ["O", 0.8574, 0.7262, 0.6129], ["B", 0.5112, 0.9287, 0.9382], ["O", 0.5799, 0.1222, 0.6858], ["B", 0.9965, 0.5077, 0.9406], ["O", 0.6648, 0.8308, 0.8962], ["O", 0.7738, 0.1922, 0.7643], ["O", 0.0287, 0.3691, 0.6506], ["B", 0.5069, 0.2637, 0.9502], ["Ti", 0.4025, 0.4488, 0.8591], ["O", 0.2714, 0.4781, 0.6455], ["O", 0.3714, 0.5084, 0.721], ["Ti", 0.7205, 0.7165, 0.8799], ["O", 0.9489, 0.4953, 0.6145], ["B", 0.434, 0.3503, 0.6833], ["B", 0.3437, 0.4493, 0.9523], ["Ti", 0.5081, 0.3532, 0.6323], ["B", 0.8579, 0.0732, 0.8205], ["Ti", 0.455, 0.5974, 0.6432], ["B", 0.9903, 0.7698, 0.8578], ["O", 0.1014, 0.265, 0.7016], ["O", 0.3045, 0.5383, 0.7982], ["O", 0.1607, 0.6779, 0.7779], ["O", 0.1267, 0.2802, 0.6175], ["B", 0.9476, 0.9301, 0.7973], ["O", 0.4484, 0.3359, 0.8802], ["B", 0.2602, 0.8144, 0.7838], ["Ti", 0.1858, 0.4404, 0.7177], ["O", 0.2895, 0.2612, 0.679]]}, "definitions": "The barrier for holes is the channel's valence edge less the insulator's, and that for electrons is the insulator's conduction edge less the channel's. By our own rule, the glass's valence edge passes over one filled level for every 20 anions, which in oxides usually puts it 0.2 to 0.7 eV under the highest, and with nitrogen can put it further. Its conduction edge passes over up to as many empty levels that are spread over fewer than ten atoms.", "run_times": ["r²SCAN and HSE06 on the channel's crystal (4 atoms): 11 s on 16 vCPUs (Intel Xeon).", "melt, quench and vibrations of the glass with PET-MAD, 6 runs (130 atoms): 1,421 to 1,975 s each on 4 vCPUs (Intel Xeon).", "r²SCAN relaxation of the glass in the DFT code, 6 runs (130 atoms): 247 to 1,695 s each on 16 vCPUs (AMD EPYC, Intel Xeon).", "levels of the glass in the DFT code, once with HSE06 and twice with dielectric-dependent PBE0, 6 runs (130 atoms): 277 to 676 s each on 16 vCPUs (AMD EPYC).", "melt and quench of the insulator on the channel with PET-MAD, 10 runs (307 atoms): 823 to 2,162 s each on 16 vCPUs (AMD EPYC, Intel Xeon).", "r²SCAN relaxation of the stack in the DFT code, 10 runs (397 atoms): 432 to 955 s each on 16 vCPUs (AMD EPYC, Intel Xeon)."]}